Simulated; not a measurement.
{"formula": "CrSb3(PO4)6", "space_group": "R3", "property": "magnetic ordering temperature, exchange couplings and magnons", "method": {"name": "r²SCAN+U (U = 1 eV on Cr) fit to collinear orders' energies, with a classical Monte Carlo", "program": "The DFT code and UppASD 6.0.2", "known_error": "On oxides and fluorides with a U it was mostly too low, and came within a quarter of the measured ordering temperature for 7 of 9 in our first test but only 1 of 11 in a second, where it gave 0.1 to 2 times the measured one, and it was far too high for a ferromagnetic iodide."}, "notes": ["These values belong to the calculated collinear order, which may well not be the real one, and another order would have others.", "The couplings are from the energies of collinear orders, with the relaxed crystal held. 6 runs were made, in cells of up to 68 atoms. The k-meshes have 12 to 16 points.", "The values leave out spin–orbit coupling.", "The remaining notes are on the crystal's structure and ground state.", "In our tests on oxides, the gap in r²SCAN with a U missed measured ones by 0.5 eV on average, and was about as often too wide as too narrow.", "r²SCAN+U can choose the wrong magnetic order, or give one to a crystal that really has none."], "caution": "The crystal's structure or ground state is in some doubt; see the notes after the results.", "values": {"curie_temperature_K": null}, "structure": {"cell": {"a": 8.295, "c": 22.232}, "sites": [["Cr", "3a", 0, 0, 0.0054], ["Sb", "3a", 0, 0, 0.2145], ["Sb", "3a", 0, 0, 0.5], ["Sb", "3a", 0, 0, 0.7086], ["P", "9b", 0.0033, 0.2853, 0.1051], ["P", "9b", 0.0016, 0.7127, 0.6085], ["O", "9b", 0.0819, 0.22, 0.7594], ["O", "9b", -0.001, 0.8029, 0.5479], ["O", "9b", 0.0819, 0.2197, 0.0568], ["O", "9b", -0.0271, 0.8034, 0.2687], ["O", "9b", 0.1434, 0.4611, 0.8332], ["O", "9b", 0.1978, 0.7527, 0.3244], ["O", "9b", 0.1938, 0.7527, 0.6223], ["O", "9b", 0.1314, 0.4969, 0.114]], "relaxed_in": "r²SCAN+U (U = 1 eV on Cr)", "starting_structure": "a calculated one from the Materials Project"}, "ground_state": {"method": "r²SCAN+U", "program": "dft", "energy_above_hull_meV_per_atom": 0, "magnetic_order": "ferromagnetic", "kind_of_order_is_decided_in_this_method": false}, "notes_on_the_results": {"notes": ["They are fitted to E = −Σ J e·e over pairs of unit vectors, so a positive J favours parallel spins. There are 2 couplings, out to 8.8 Å, which take in those of longer bonds. The fit misses the energies by 0.00 meV per spin, where those energies span 0.04 meV per spin. The spins are Cr 3.0 μB, by the orders' net moments.", "No coupling reaches 0.01 meV, so its spins are as good as free, and there are no values.", "The remaining notes are on the crystal's structure and ground state.", "The crystal's relaxation moved far from the starting structure.", "The magnetic order is undecided, since the lowest states are too close to rank with confidence. The spins lie 8.3 Å or more apart and hardly couple, so they would be paramagnetic at all but the lowest temperatures."]}, "run_times": {"this_property": ["r²SCAN+U single point, 6 runs (68 atoms, spin-polarised): from 15 s to 30 s (both of those: 12 k-points) on 16 vCPUs (AMD EPYC), summing to 2.3 min."]}}